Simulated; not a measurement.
{"formula": "La3AlVS7", "space_group": "P6_3", "property": "magnetic ordering temperature, exchange couplings and magnons", "method": {"name": "r²SCAN linear response, with a classical Monte Carlo", "program": "The DFT code and UppASD 6.0.2", "known_error": "On insulators it came within a fifth of the measured ordering temperature for 10 of 16 in our first test, but within a quarter for only 3 of 11 in a second, where it gave 0.5 to 5 times the measured one."}, "notes": ["The spins are turned slightly, with all the electrons free to relax, and the energy is mapped on E = −Σ J e·e over pairs of unit vectors, so a positive J favours parallel spins.", "The magnons are from linear spin-wave theory without anisotropy.", "The response is on a k-mesh of 45 points, with 252 empty bands and a smearing of 0.05 eV.", "The Curie–Weiss temperature is much rougher than an ordering temperature, and can have the wrong sign where couplings compete.", "A coupling's neighbours are the number of such pairs that an atom of its first site has, on average.", "With the same couplings, quantum spins S would have mean-field and Curie–Weiss temperatures (S + 1)/S times as large as these classical ones.", "The remaining notes are on the crystal's structure and ground state.", "r²SCAN can choose the wrong magnetic order, or give one to a crystal that really has none."], "caution": "Some of these results are doubtful; see the notes after them.", "values": {"neel_temperature_K": null, "mean_field_temperature_K": 399, "curie_weiss_temperature_K": -313, "model_keeps_the_order": true, "magnon_bandwidth_meV": 81, "fastest_magnon_speed_km_per_s": 38, "slowest_magnon_speed_km_per_s": 0.48, "mean_spins_with_what_they_induce_μB": {"V": 2.84}, "chief_couplings": [{"pair": "V–V", "distance_Å": 3.08, "neighbours": 2, "spins": "opposed", "J_meV": -45.5}, {"pair": "V–V", "distance_Å": 6.15, "neighbours": 2, "spins": "parallel", "J_meV": 5.6}, {"pair": "V–V", "distance_Å": 9.23, "neighbours": 2, "spins": "opposed", "J_meV": -0.7}]}, "structure": {"cell": {"a": 10.169, "c": 6.151}, "sites": [["La", "6c", 0.1444, 0.3754, 0], ["Al", "2b", "1/3", "2/3", 0.4223], ["V", "2a", 0, 0, 0.3134], ["S", "2b", "1/3", "2/3", 0.7834], ["S", "6c", 0.0896, 0.2273, 0.5657], ["S", "6c", 0.1006, 0.5795, 0.2786]], "relaxed_in": "r²SCAN", "starting_structure": "a calculated one from the Materials Project"}, "ground_state": {"method": "r²SCAN", "program": "dft", "energy_above_hull_meV_per_atom": 0, "magnetic_order": "antiferromagnetic"}, "notes_on_the_results": {"notes": ["In this calculation it is an insulator.", "All of one atom's couplings add up to: V +103 meV. In such a sum each counts as positive where it favours this order. The model fades them out between 7 and 14 Å, and each sum is of the faded ones, though the chief couplings are given whole. In the model, parallel spins lie 92 meV per spin above this order, with the structure held.", "In the model this order is stable against every small turn, so no spiral, canting or other order lies lower.", "In a classical Monte Carlo (UppASD) it orders at 14 K, against 399 K in mean field. Its couplings of over a twentieth of the strongest join the spins only into chains. The Monte Carlo's figure then rests on what little holds the order together, and on the shape of the sample that was simulated, so it isn't given as a value. Whether and where the real crystal orders would also depend on quantum fluctuations and on the anisotropy, which is left out.", "The remaining notes are on the crystal's structure and ground state.", "Without a U, the gap in r²SCAN of a compound with moments on an open d shell can be several times too narrow."]}, "run_times": {"this_property": ["r²SCAN single point (24 atoms, 45 k-points, spin-polarised, light settings): 25 s on 16 vCPUs (AMD EPYC).", "r²SCAN single point with exchange couplings (24 atoms, 45 k-points, spin-polarised): 3.7 min on 16 vCPUs (AMD EPYC).", "UppASD, classical Heisenberg Monte Carlo temperature scan with the model's ground state and spin waves (2 spins and 50 couplings per cell, supercells of some thousands of spins): 23 s on 16 vCPUs (AMD EPYC).", "Together these used 72 vCPU-minutes."]}}